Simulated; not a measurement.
{"formula": "RbBe2MoF8", "space_group": "R-3", "property": "magnetic ordering temperature, exchange couplings and magnons", "method": {"name": "r²SCAN+U (U = 2.7 eV on Mo) fit to collinear orders' energies, with a classical Monte Carlo", "program": "The DFT code and UppASD 6.0.2", "known_error": "On oxides and fluorides with a U it was mostly too low, and came within a quarter of the measured ordering temperature for 7 of 9 in our first test but only 1 of 11 in a second, where it gave 0.1 to 2 times the measured one, and it was far too high for a ferromagnetic iodide."}, "notes": ["These values belong to the calculated collinear order, which may well not be the real one, and another order would have others.", "The couplings are from the energies of collinear orders, with the relaxed crystal held. 6 runs were made, in cells of up to 24 atoms. The k-meshes have 30 to 49 points.", "The remaining notes are on the crystal's structure and ground state.", "The gap in r²SCAN+U may be too narrow, but a U on Mo or W can also open a gap in a crystal that is really a metal.", "r²SCAN+U can choose the wrong magnetic order, or give one to a crystal that really has none."], "caution": "The crystal's structure or ground state is in some doubt; see the notes after the results.", "values": {"curie_temperature_K": null}, "structure": {"cell": {"a": 4.874, "c": 24.562}, "sites": [["Rb", "3a", 0, 0, 0], ["Be", "6c", 0, 0, 0.2411], ["Mo", "3b", 0, 0, 0.5], ["F", "6c", 0, 0, 0.3013], ["F", "18f", 0.0169, 0.308, 0.2172]], "relaxed_in": "r²SCAN+U (U = 2.7 eV on Mo)", "starting_structure": "a calculated one from the Alexandria database"}, "ground_state": {"method": "r²SCAN+U", "program": "dft", "energy_above_hull_meV_per_atom": 5, "magnetic_order": "ferromagnetic", "kind_of_order_is_decided_in_this_method": false}, "notes_on_the_results": {"notes": ["They are fitted to E = −Σ J e·e over pairs of unit vectors, so a positive J favours parallel spins. There are 2 couplings, out to 8.7 Å, which take in those of longer bonds. The fit has no separate term for one bond within that reach, at 8.44 Å, so its coupling is either missing or taken in by others. The fit misses the energies by 0.00 meV per spin, where those energies span 0.03 meV per spin. The spins are Mo 3.0 μB, by the orders' net moments.", "No coupling reaches 0.01 meV, so its spins are as good as free, and there are no values.", "The remaining notes are on the crystal's structure and ground state.", "The magnetic order is undecided, since the lowest states are too close to rank with confidence."]}, "run_times": {"this_property": ["r²SCAN+U single point, 6 runs (24 atoms, spin-polarised): from 8 s (49 k-points) to 14 s (36 k-points) on 16 vCPUs (Intel Xeon), summing to 68 s."]}}